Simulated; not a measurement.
{"kind": "a ferroelectric domain wall's energy and its barrier to moving", "material": "CuBr", "phase": "wurtzite (P6₃mc), whose non-polar parent has flat hexagonal layers. That phase is assumed, and needn't be the stable one, nor switch in practice", "condition": "on its own relaxed lattice", "wall": "180° wall on (11-20), the armchair inversion boundary", "method": "Plane-wave PAW DFT at 0 K, with no applied field and no zero-point energy, in our DFT code, whose builds are named with the runs below. The main method is r²SCAN+rVV10, on whose forces the structures were relaxed. The periodic cell has 60 sites and two walls, and is 30 Å long. Its first two vectors are the single domain's, and its third was free. The two domains were joined at a plane and relaxed, from 3 starts. The learned potential PET-MAD then relaxed 15 shaken or shifted copies of one wall, and DFT tried 1 of the other forms that it found. In these soft halides the lower structures that such a search finds are mostly no single flat wall, as further rows reverse or cations leave their columns, though some are another form of one. So the wall was kept as the plain join relaxed, in every method. The step is a climbing elastic band of 9 images, on which one wall moves by 1.98 Å to its next like place, everywhere at once. PET-MAD relaxed 4 starting paths, and DFT 1 of them, with steps that the potential proposed. All that was done again in r²SCAN and PBEsol, each from its own relaxed crystal. The values in LDA and HSE06 are single points on the main method's structures, stretched to each one's own lattice, which tend to agree better than separate relaxations would. Our DFT code's energies are on a 3×3×1 k-mesh through Γ, where the relaxations had it shifted, at a cutoff of 450 eV (360 in HSE06). Its search for lower electronic states was on for each of those points, which were closed shells, without spin. A real wall moves far more easily, by small nuclei and with the help of heat.", "numerical_checks": "In a few early wurtzites and PbTiO₃, VASP's wall energies and barriers on the same structures lay within 3% of these. In 19 walls a search three times as wide changed no energy by over 0.1%, and lowered no barrier by over 3.4 mJ/m² (7%). In short cells of 17 wurtzites and PbTiO₃ the RPA's wall energies lay 3 to 14% over r²SCAN's, and its barriers within 9%. In AgI, CuI and CuBr its energies were 25 to 290% higher, and its barriers up to 41%. In nine fluorites its energies lay within 3%, but for the Pbca wall's, which were about 10 mJ/m² (35 to 71%) lower, and its barriers were up to 54% higher. In longer cells GaN's values moved by under 1%, and the energy and barrier of PbTiO₃'s 90° wall by 1.5 and 11%.", "series": ["Domain walls in CuBr, on its own relaxed lattice, changing the wall", "The 180° wall on (11-20), the armchair inversion boundary, in bulk CuBr that is strained across its polar axis, changing the biaxial strain", "The 180° wall on (11-20), the armchair inversion boundary, in crystals of the wurtzite family on their own lattices, changing the crystal"], "lab_check": "No measured barrier or binding energy was found, nor any directly measured wall energy, so those are unchecked. The main method met five of six marks on walls' structure and gap, which were set beforehand. At GaN's (10-10) wall one domain's Ga layers lie 7.5 pm along c from the other's N layers, against a measured 8 ± 1 (7% less), and the wall expands by 4.7 pm, against 0 ± 4, which is the miss (1.7% of the planes' spacing; Labat et al., doi:10.1021/acsnano.5b03857). That plane is lower than (11-20), as is seen. The gap there is unchanged within 0.4%, where luminescence suggests a fall of 0.55% (arXiv:1607.04036). That met its mark only barely, so small changes of a gap shouldn't be trusted. In GaN with 31% Sc, the steps between facing columns are 2% larger for the metals, and 15% smaller for N, than those imaged in a film that its authors modelled at that share (arXiv:2312.08645).", "doubts": ["Some of these results are doubtful; see the notes after them."], "wall_energy_mJ_per_m2": {"r²SCAN+rVV10": 10.7, "r²SCAN": 15.3, "PBEsol": 9.0, "LDA": 16.9, "HSE06": 73.6}, "lower_structures_that_aren't_counted": "The search, or a dip in a band, lowered the cell by 29 mJ/m² in r²SCAN+rVV10 and 12 mJ/m² in r²SCAN, so the plain join is only metastable there.", "barrier_to_one_step_mJ_per_m2": {"r²SCAN+rVV10": 48.0, "r²SCAN": 50.4, "PBEsol": 56.4, "LDA": 70.4, "HSE06": 56.1}, "agreement": "The methods agree on the sign of the wall's energy, and span 88% of the largest value. The methods agree on the sign of the barrier, and span 32% of the largest value.", "frame": "The wall lies in the xy plane, with the domain A above it and B below, and a step moves it upwards, so that B grows. From the non-polar parent, A's cations are shifted against its anions towards +x, and B's towards −x, and at a 90° wall both towards +z as well. A row is a line of atoms along x.", "in_r²SCAN+rVV10": {"single_domain": {"lattice_Å": {"a": 3.951, "c": 6.55}, "change_of_polarisation_as_the_wall_passes_by_Berry_phases_µC_per_cm2": 60.5}, "expansion_across_the_wall_pm": -5, "offset_of_A's_cation_lattice_from_B's_along_x_and_y_pm": [195, 0], "rows_across_the_wall": {"columns": "element, height above the wall (Å), shift along x (Å) from the middle of its three anions in the basal plane and the two along c", "rows": ["Cu -6.9 -0.854", "Cu -6.9 -0.854", "Cu -4.9 -0.858", "Cu -4.9 -0.858", "Cu -3.0 -0.844", "Cu -3.0 -0.843", "Cu -1.0 -0.914", "Cu -1.0 -0.915", "Cu 1.0 0.915", "Cu 1.0 0.915", "Cu 3.0 0.843", "Cu 3.0 0.843", "Cu 4.9 0.858", "Cu 4.9 0.858", "Cu 6.9 0.854", "Cu 6.9 0.855"]}, "bonds_and_charges": {"about": "An ion's neighbours are the counter-ions within 1.27 times the mean of its three shortest bonds.", "in_a_domain": {"Cu": {"ions_by_number_of_neighbours": {"4": 2}, "shortest_mean_longest_bond_Å": [2.42, 2.432, 2.436], "least_and_most_Bader_charge": [0.53, 0.53]}, "Br": {"least_and_most_Bader_charge": [-0.53, -0.53]}}, "within_2.9_Å_of_the_wall": {"Cu": {"ions_by_number_of_neighbours": {"4": 4}, "shortest_mean_longest_bond_Å": [2.425, 2.454, 2.49], "least_and_most_Bader_charge": [0.51, 0.51]}, "Br": {"least_and_most_Bader_charge": [-0.52, -0.52]}}, "the_same_at_the_top_of_the_step": {"Cu": {"ions_by_number_of_neighbours": {"3": 1, "4": 5}, "shortest_mean_longest_bond_Å": [2.355, 2.442, 2.593], "least_and_most_Bader_charge": [0.5, 0.54]}, "Br": {"least_and_most_Bader_charge": [-0.53, -0.5]}}}, "step": {"wall's_area_in_the_cell_Å2": 44.8, "images'_energies_meV": [0, 9, 45, 108, 134, 42, 43, 136, 84, 15, 0], "share_of_the_step's_dipole_by_formal_charges": [0.0, 0.0, 0.04, 0.12, 0.18, 0.4, 0.64, 0.82, 0.92, 0.99, 1.0], "furthest_move": "Cu, by 1.92 Å", "order": "The cell's 2 moving rows go one after another."}}, "in_r²SCAN": {"lattice_Å": {"a": 3.982, "c": 6.58}, "change_of_polarisation_as_the_wall_passes_by_Berry_phases_µC_per_cm2": 59.3}, "in_PBEsol": {"lattice_Å": {"a": 3.936, "c": 6.495}, "change_of_polarisation_as_the_wall_passes_by_Berry_phases_µC_per_cm2": 60.4}, "band_edges": {"about": "On the k-mesh, with the potentials lined up in the middles of the domains.", "r²SCAN+rVV10": {"gap_of_a_single_domain_eV": 0.919, "gap_of_the_cell_with_walls_eV": 0.938, "shifts_of_its_valence_and_conduction_edges_eV": [-0.05, -0.03]}, "HSE06": {"gap_of_a_single_domain_eV": 2.196, "gap_of_the_cell_with_walls_eV": 2.193, "shifts_of_its_valence_and_conduction_edges_eV": [-0.05, -0.06]}}, "structure_in_r²SCAN+rVV10": {"about": "The atoms within 5.5 Å of the plane where the domains were joined, in Å.", "cell": [[6.55, 0.0, 0.0], [0.0, 6.843, 0.0], [-0.001, 3.421, 29.532]], "atoms": ["Cu -0.935 2.179 -4.916", "Cu 2.340 4.439 -4.916", "Br -0.079 4.459 -4.912", "Br 3.196 2.159 -4.912", "Cu -0.921 5.622 -2.938", "Cu 2.354 0.995 -2.938", "Br -0.069 1.046 -2.939", "Br 3.206 5.571 -2.939", "Cu -0.952 2.143 -0.930", "Cu 2.322 4.475 -0.930", "Br -0.103 4.439 -0.975", "Br 3.172 2.179 -0.976", "Cu 1.036 5.565 0.931", "Cu 4.311 1.053 0.931", "Br 0.186 1.017 0.976", "Br 3.461 5.601 0.976", "Cu 1.005 2.200 2.939", "Cu 4.279 4.417 2.939", "Br 0.152 4.468 2.940", "Br 3.427 2.150 2.939", "Cu 1.019 5.600 4.917", "Cu 4.293 1.017 4.917", "Br 0.163 1.036 4.913", "Br 3.437 5.581 4.913"]}, "notes_on_the_results": {"doubts": ["The values are those of the plain join, though the search found a lower structure in at least one functional.", "A barrier is its band's top over that join, and the images can step over a well. "]}, "run_times": ["r²SCAN+rVV10 relaxation of the unit cell in our DFT code, with starts or steps proposed by the learned potential PET-MAD, and its Berry phases (4 atoms): 62 s on 8 vCPUs (Intel Xeon).", "r²SCAN+rVV10 relaxations and elastic bands of a clean wall in our DFT code, with starts or steps proposed by the learned potential PET-MAD, 2 runs (60 atoms): 609 to 3,408 s each on 16 vCPUs (AMD EPYC, Intel Xeon).", "r²SCAN+rVV10 single points in our DFT code, with a search for lower electronic states (60 atoms): 303 s on 16 vCPUs (Intel Xeon Platinum 8375C).", "LDA relaxation of the unit cell in our DFT code, with starts or steps proposed by the learned potential PET-MAD, and its Berry phases (4 atoms): 103 s on 8 vCPUs (Intel Xeon).", "LDA single points in our DFT code, with a search for lower electronic states (60 atoms): 60 s on 16 vCPUs (Intel Xeon 6975P-C).", "HSE06 relaxation of the unit cell in our DFT code, with starts or steps proposed by the learned potential PET-MAD (4 atoms): 84 s on 8 vCPUs (Intel Xeon).", "HSE06 single points in our DFT code, with a search for lower electronic states (60 atoms): 36 s on one H100.", "r²SCAN relaxation of the unit cell in our DFT code, with starts or steps proposed by the learned potential PET-MAD, and its Berry phases (4 atoms): 36 s on 8 vCPUs (AMD EPYC).", "r²SCAN relaxations and elastic bands of a clean wall in our DFT code, with starts or steps proposed by the learned potential PET-MAD, 2 runs (60 atoms): 588 to 4,028 s each on 16 vCPUs (AMD EPYC, Intel Xeon).", "r²SCAN single points in our DFT code, with a search for lower electronic states (60 atoms): 180 s on 16 vCPUs (Intel Xeon 6975P-C).", "PBEsol relaxation of the unit cell in our DFT code, with starts or steps proposed by the learned potential PET-MAD, and its Berry phases (4 atoms): 64 s on 8 vCPUs (Intel Xeon).", "PBEsol relaxations and elastic bands of a clean wall in our DFT code, with starts or steps proposed by the learned potential PET-MAD (60 atoms): 448 s on 16 vCPUs (AMD EPYC).", "PBEsol single points in our DFT code, with a search for lower electronic states (60 atoms): 33 s on 16 vCPUs (AMD EPYC)."]}